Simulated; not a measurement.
{"fragment": "CH3CH(CH3)NCHCHNC(CH3)CH3", "formula": "C8H15N2", "face": "Ni₂Al₃(10-11)", "about": "Part of a network of reactions for the thermal atomic layer deposition of Ni2Al3 on itself. The slab was cut from the crystal at rev-vdW-DF2's lattice (a = 4.023, c = 4.895 Å), and is 8.5 Å thick, with its lowest 56% of atoms held and Al outermost. In rev-vdW-DF2 it had the lowest surface energy of 27 endings of 9 low-index faces that aren't polar, each in its smallest cell, at chemical potentials midway between those of the film's equilibria with its two neighbouring solids. In rev-vdW-DF2's tests of this slab with Cl, CO and an adatom, a finer k-mesh than the energies' moved an energy of adsorption by up to 0.01 eV (0.9%), a wider cell (where the site was the same) by 0.01 eV (0.9%), and more held layers by 0.04 eV (2.9%), where the percentages are of those energies' mean size.", "method": "Plane-wave PAW DFT. rev-vdW-DF2 made the structures and vibrations, from starts that learned potentials proposed, and r²SCAN+rVV10, optB88-vdW and RPBE are single points on those structures. optB88-vdW is close kin to rev-vdW-DF2, so their agreement shows little, and RPBE has no dispersion, so it binds large fragments too weakly. A star marks what is adsorbed. Each fragment is alone in its cell on a clean face, where a film that grows is crowded and rough. Energies are electronic, with no zero-point energy unless they say so. The slab is Al96Ni48, with its lowest 80 atoms held, in a cell of 1.93 nm² by 25 Å, with a dipole correction. Its k-mesh is 2×2 shifted for structures and 3×3 for energies, which are extrapolated from a Gaussian smearing of 0.2 eV. Each energy had a search for lower electronic states. rev-vdW-DF2's also tested for a magnet, and the other methods have spin only where it found one. Free molecules and solids were relaxed in rev-vdW-DF2 too, in cells and meshes of their own, and each method has one cutoff for them and the slab. Atoms count as bonded within 1.22 times the sum of their covalent radii plus 0.1 Å, and hollows of different stacking aren't told apart. Wavenumbers are with the slab held still, so by the reduced mass the stretch of a bond to one of its atoms is too low, by up to about half where that atom is much the lighter.", "search": "The learned potential PET-MAD relaxed 112 starts, which were made by docking it at random sites. It then tried 96 changes to the lowest. Another learned potential relaxed 144 more starts. DFT relaxed 4 of the proposed structures.", "known_errors": ["Against 9 binding energies of H, O and small molecules on Ru, Rh and Ir, derived from measurements, the mean absolute error was 0.33 eV (29% of the mean size) in rev-vdW-DF2, 0.49 (43%) in r²SCAN+rVV10, 0.33 (29%) in optB88-vdW and 0.29 (25%) in RPBE. In rev-vdW-DF2, all of them were too strong. RPBE's error is mostly that of NH₃ and two alkanes, which it binds too weakly or not at all. In rev-vdW-DF2, 7 differences between them of over 0.2 eV (0.61 on average) were 25% off, and 100% had the right sign. So rev-vdW-DF2 missed our pass mark (0.2 eV and 25%, with differences under 50% off and 85% right in sign). Trends between faces are barely tested. No measured case had a halogen, a precursor or a large ligand, or was on Mo or a compound.", "A random 75 early fragments were searched again, about three times as hard and from another seed. In rev-vdW-DF2 that found a state over 0.1 eV lower (3% of a mean formation energy) in 6 of them, by at most 0.8 eV. The larger ones among them had had about 50 to 65 starts on PET-MAD, where later ones have 112."], "first_starts_that_became_something_else_on_PET-MAD": {"cyclo[C(CH3)2CH(CHNCH(CH3)2)N]*": 1}, "formation_energy_eV": {"reaction": "8 CH4(g) + 2 NH3(g) → CH3CH(CH3)NCHCHNC(CH3)CH3* + 11.5 H2(g)", "rev-vdW-DF2": 4.78, "r²SCAN+rVV10": 5.78, "optB88-vdW": 4.51, "RPBE": 8.05, "range": "3.54 eV, 61% of their mean size (1.27 eV without RPBE)", "signs": "agree"}, "in_rev-vdW-DF2": {"bonded": "C to 1 Al; N to 2 Al (×2)", "bonds_to_the_slab_Å": {"C5–Al(s)": [2.11], "N10–Al(s)": [1.98, 2.11], "N15–Al(s)": [2.02, 2.1]}, "own_bonds_Å": {"C1–C5": 1.53, "C5–C6": 1.53, "C5–N10": 1.53, "N10–C11": 1.41, "C11–C13": 1.35, "C13–N15": 1.44, "N15–C16": 1.5, "C16–C18": 1.53, "C16–C22": 1.53}, "bader_charge_e": -2.45, "bader_charges_e": {"C1": 0.01, "C5": -0.27, "C6": 0.01, "N10": -1.48, "C11": 0.29, "C13": 0.25, "N15": -1.47, "C16": 0.3, "C18": 0.01, "C22": 0.01}, "work_function_eV": {"clean": 3.88, "with_it": 3.58}, "largest_move_of_a_slab_atom_Å": 0.69, "poses_and_their_eV_above_it_on_the_structures_mesh": [["C to 1 Al; N to 2 Al (×2)", 0.0], ["C to 1 Al (×2); N to 1 Al; N to 2 Al", 0.15], ["C to 1 Al (×2); N to 1 Al; N to 2 Al", 0.3], ["C to 1 Al; N to 2 Al (×2)", 0.33]], "structure_Å": "C1 0.00 0.00 2.93; H2 -0.22 0.95 2.41; H3 -0.97 -0.44 3.22; H4 0.55 0.25 3.86; C5 0.80 -0.97 2.06; C6 1.05 -2.25 2.87; H7 1.75 -2.93 2.36; H8 0.10 -2.78 3.02; H9 1.45 -2.04 3.88; N10 2.12 -0.30 1.66; C11 3.14 -0.19 2.64; H12 3.33 -1.04 3.30; C13 3.93 0.89 2.68; H14 4.77 0.94 3.38; N15 3.68 2.04 1.85; C16 3.54 3.27 2.69; H17 3.34 4.09 1.96; C18 4.82 3.64 3.44; H19 5.02 2.95 4.27; H20 5.69 3.64 2.76; H21 4.72 4.65 3.87; C22 2.33 3.19 3.62; H23 1.41 3.00 3.05; H24 2.20 4.14 4.16; H25 2.45 2.39 4.36; Al(s) -0.12 -1.40 0.21; Al(s) 2.82 -1.15 0.02; Al(s) 2.20 1.45 0.49; Al(s) 4.83 2.20 0.20"}, "run_times": ["a search for a fragment's poses with the learned potential PET-MAD (169 atoms): 1,720 s on 16 vCPUs (AMD EPYC).", "relaxations with a learned potential, and not DFT (169 atoms): 16 s on one shared H100.", "rev-vdW-DF2 relaxation of a slab, 5 runs (144 to 169 atoms): 128 to 303 s each on 16 vCPUs (AMD EPYC, Intel Xeon).", "rev-vdW-DF2 single point on a slab, with a search for lower electronic states, 2 runs (144 atoms): 90 to 698 s each on 16 vCPUs (Intel Xeon).", "r²SCAN+rVV10 single point on a slab, with a search for lower electronic states, 2 runs (144 to 169 atoms): 349 to 366 s each on 16 vCPUs (AMD EPYC, Intel Xeon).", "optB88-vdW single point on a slab, with a search for lower electronic states, 2 runs (144 to 169 atoms): 201 to 227 s each on 16 vCPUs (Intel Xeon).", "RPBE single point on a slab, with a search for lower electronic states, 2 runs (144 to 169 atoms): 75 to 111 s each on 16 vCPUs (AMD EPYC, Intel Xeon).", "a run of the DFT code that needed more memory (169 atoms): 802 s on 16 vCPUs (AMD EPYC).", "rev-vdW-DF2 single point on a slab, with a search for lower electronic states (169 atoms): 818 s on 32 vCPUs (Intel Xeon).", "rev-vdW-DF2 force constants of an adsorbate by finite differences in the DFT code, 5 runs (169 atoms): 942 to 1,715 s each on 16 vCPUs (AMD EPYC, Intel Xeon)."]}